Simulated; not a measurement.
{"material": "amorphous SiO₂/largely crystalline HfO₂ with an oxide layer of 75% Zr and 25% Ce", "family": "dipole layers between amorphous silica and largely crystalline hafnia", "design": {"dopant": "Ce", "codopant": "Zr", "share": 75}, "added_cations_1e14_per_cm2": {"Ce": 1.81, "Zr": 5.44}, "method": "Learned potentials made this structure. NEP89 quenched the two films, and PET-MAD relaxed them, and then, with every mass set to 25 u, melted the middle of the stack at 5000 K, held it at 3200 K for 4.5 ps, cooled it to 1400 K in 9 ps and then to 100 K, and relaxed it. r²SCAN at 500 eV (PAW, Γ point, dipole correction) then relaxed it for up to 12 steps, towards 0.12 eV/Å. Atoms tagged 0 stayed where the potentials put them, and those tagged 2 moved as one body. The undoped stacks' and crystalline oxides' values were calculated beforehand in the DFT code, with the same PAW files. A threshold shift is the vacuum step of a blank, which is the same stack with a layer of HfO₂, less this stack's.", "check_against_measurements": "This method missed its check: for six elements, differences between mean shifts were 0.32 V off, where 0.25 was allowed and predicting no change gives 0.44. That supports a large change's direction, and not its size. The other quantities are unchecked. No measured shift was compared for Ce. No measured shift was compared for Zr.", "limits": "There is no silicon channel, gate metal or fixed charge, and the layer was put at the interface by hand. The potentials have no explicit long-range electrostatics. PET-MAD's energies favour large dipoles more than r²SCAN's do, so it probably exaggerates differences between layers. The slab's free faces can set its gap. The melt's height is fixed by an assumed volume for each oxide, which the added thickness mostly repeats.", "note": "This is one small glass. Its step scatters from glass to glass by 0.6 to 1.2 V, depending on the layer, so only the mean of many is a prediction. A state's shares are as the DFT code divides it among the atoms, and another division would give other shares.", "zero_of_the_shifts": "The blank only adds HfO₂ to HfO₂, which should shift nothing, yet its vacuum step lies 0.26 ± 0.05 V from that of the stack with no layer, for an unknown cause. So the zero of these shifts is unsure by about that much, and those from the blank were mostly more negative than the measured ones.", "threshold_shift_of_all_cells_V": {"mean": -0.289, "standard_error": 0.06, "cells": 124, "mean_from_the_stack_with_no_layer": -0.02}, "r2SCAN": {"vacuum_step_hafnia_less_silica_eV": -1.326, "slab_gap_eV": 1.422, "highest_filled_state_shares": {"O": 0.93, "Si": 0.0, "Hf": 0.02, "Ce": 0.02, "Zr": 0.02}, "lowest_empty_state_shares": {"O": 0.04, "Si": 0.0, "Hf": 0.0, "Ce": 0.96, "Zr": 0.0}, "threshold_shift_V": -0.528, "largest_force_left_eV_per_angstrom": 0.114, "dopants": {"Ce": {"effective_coordination_number": 5.29, "oxygen_bond_angstrom": 2.268, "share_of_its_oxygens_on_Si": 0.23, "share_of_its_oxygens_on_Hf": 0.62}, "Zr": {"effective_coordination_number": 5.36, "oxygen_bond_angstrom": 2.087, "share_of_its_oxygens_on_Si": 0.14, "share_of_its_oxygens_on_Hf": 0.71}}, "Si_O_Si_bridges": 45, "oxygens_on_one_Si": 6, "O_O_bonds": 0}, "structure_from_the_learned_potentials": {"cell_angstrom": [10.5, 10.5, 29.0], "elements": "O O O O O O O O O O Si O O Si O Si O Si Si Si O O Si O Si Si O O O O O O O O O Si Si Si Si O O O O Si Si Si Si O O O O O O Si O Si Si Si O Si Si O O O Si O O O O O O O Hf O O Hf O O O Hf Hf O Hf O Hf Hf Hf Hf O Hf O O Hf O O O Hf Hf Hf O O O O O O O O O O O O Hf Hf O Hf Hf O O O Hf O O Hf O O O O O Hf O O O O O O Hf O O Hf O O O O Hf O Ce O O O Zr O Zr O O Zr O O O Zr O O Zr O Zr O Ce O O", "tags": "000000101001100110010111001110000001011111110011010100101011101010111111111211222211112211212122112222211112221211221211111121212122122122112222111111111111111111111111", "positions_angstrom": [[5.554, 1.892, 6.071], [6.562, 4.452, 5.563], [10.26, 9.547, 7.508], [0.335, 1.472, 8.627], [4.855, 10.169, 7.435], [3.696, 0.195, 5.095], [8.188, 4.176, 12.757], [0.95, 10.071, 5.182], [8.524, 7.486, 13.938], [6.982, 8.707, 7.536], [5.445, 3.518, 6.365], [5.199, 9.689, 12.478], [4.752, 1.328, 11.163], [2.313, 3.588, 5.999], [0.058, 5.784, 7.774], [4.323, 6.423, 9.403], [1.924, 5.814, 11.828], [0.138, 5.9, 6.159], [1.889, 1.726, 8.231], [5.053, 8.708, 13.744], [4.656, 7.613, 8.34], [2.881, 5.824, 8.823], [1.007, 7.1, 11.472], [7.651, 4.165, 10.083], [2.177, 0.62, 5.555], [10.296, 10.442, 8.837], [5.742, 4.819, 12.041], [2.233, 0.636, 11.791], [5.088, 2.22, 16.562], [8.821, 9.131, 5.478], [3.919, 3.954, 5.907], [5.776, 3.847, 7.955], [0.394, 7.495, 5.81], [2.238, 0.575, 7.163], [6.264, 9.827, 5.295], [5.73, 0.024, 11.198], [7.304, 8.705, 5.923], [3.187, 1.724, 11.017], [1.213, 5.737, 9.007], [8.442, 8.763, 11.564], [8.87, 10.476, 9.582], [5.737, 5.656, 9.447], [0.849, 7.084, 9.854], [1.541, 4.254, 11.468], [7.601, 5.665, 6.005], [6.919, 4.729, 8.759], [8.66, 10.302, 11.19], [10.084, 0.192, 11.938], [7.612, 5.646, 7.627], [4.195, 6.793, 11.008], [9.173, 5.46, 5.558], [1.403, 8.587, 12.019], [2.057, 3.175, 7.546], [10.387, 9.056, 5.966], [0.909, 9.838, 9.856], [5.102, 0.3, 5.951], [4.788, 6.094, 12.376], [5.566, 8.991, 8.301], [0.961, 4.406, 9.925], [1.05, 10.083, 11.451], [7.317, 4.822, 11.592], [7.103, 7.134, 5.468], [5.659, 7.241, 13.235], [1.957, 2.213, 5.132], [8.631, 7.376, 12.337], [1.336, 4.87, 5.649], [5.72, 9.615, 9.826], [7.658, 6.405, 11.501], [2.843, 3.246, 11.471], [10.102, 6.716, 12.161], [2.907, 1.611, 9.44], [7.256, 0.55, 11.503], [4.896, 2.809, 18.532], [7.954, 0.635, 15.877], [8.35, 6.866, 20.147], [1.3, 7.147, 22.373], [9.89, 1.424, 18.234], [9.654, 2.567, 14.843], [8.299, 5.781, 23.849], [10.05, 4.482, 23.478], [4.802, 1.898, 22.376], [4.802, 5.778, 23.845], [10.05, 5.469, 19.754], [8.206, 9.573, 19.906], [1.248, 2.856, 18.584], [8.313, 8.107, 18.461], [6.548, 9.73, 23.475], [6.552, 4.485, 23.476], [8.311, 4.332, 20.134], [6.434, 0.068, 19.815], [6.548, 8.258, 22.083], [8.353, 7.998, 16.447], [1.299, 1.896, 22.377], [1.115, 6.898, 20.235], [1.298, 8.587, 23.898], [8.298, 0.528, 23.852], [2.45, 9.288, 15.639], [10.042, 0.134, 19.771], [10.048, 9.732, 23.476], [3.051, 3.007, 22.092], [10.05, 3.008, 22.09], [8.297, 8.587, 23.895], [4.803, 3.338, 23.902], [6.057, 9.042, 14.984], [1.265, 1.566, 20.185], [4.909, 6.82, 20.148], [4.579, 6.829, 16.346], [4.796, 0.528, 23.848], [10.05, 8.257, 22.086], [3.05, 8.259, 22.086], [4.799, 1.546, 20.199], [8.299, 7.146, 22.371], [3.113, 5.29, 19.856], [1.364, 9.543, 19.933], [4.799, 7.146, 22.371], [3.051, 4.482, 23.478], [1.29, 4.367, 20.05], [1.3, 5.777, 23.846], [6.625, 6.767, 18.156], [6.584, 5.444, 19.764], [1.659, 7.392, 16.399], [4.889, 4.286, 20.053], [1.294, 7.985, 18.517], [4.689, 9.468, 19.801], [8.301, 3.339, 23.902], [1.81, 0.611, 15.042], [10.047, 5.729, 21.89], [3.094, 3.875, 18.324], [8.3, 1.895, 22.378], [8.324, 1.596, 20.291], [1.299, 3.336, 23.905], [3.042, 0.48, 21.891], [3.085, 1.42, 18.164], [3.05, 5.731, 21.891], [10.045, 0.48, 21.892], [3.04, 0.138, 19.706], [4.799, 8.586, 23.899], [6.547, 0.48, 21.891], [10.15, 7.171, 15.697], [0.734, 5.694, 14.753], [1.297, 0.527, 23.85], [6.551, 5.73, 21.888], [6.552, 3.009, 22.088], [3.048, 9.733, 23.476], [3.755, 5.669, 13.527], [6.898, 6.797, 15.488], [0.49, 3.729, 12.529], [8.625, 5.509, 15.505], [4.103, 0.055, 15.826], [4.722, 7.808, 18.275], [10.07, 6.73, 18.023], [3.052, 1.96, 16.02], [6.634, 1.377, 18.324], [10.007, 3.968, 18.313], [2.901, 5.798, 15.276], [6.379, 9.337, 17.935], [6.626, 3.966, 18.256], [1.184, 2.415, 16.659], [9.754, 4.296, 14.003], [10.081, 9.238, 18.223], [2.984, 6.709, 18.503], [6.104, 0.302, 16.416], [3.495, 8.457, 14.176], [8.315, 2.852, 18.708], [2.906, 9.199, 17.815], [10.09, 0.816, 15.803], [3.115, 3.921, 15.48], [0.272, 9.108, 15.317]]}, "structure_after_r2SCAN": {"cell_angstrom": [10.5, 10.5, 29.0], "elements": "O O O O O O O O O O Si O O Si O Si O Si Si Si O O Si O Si Si O O O O O O O O O Si Si Si Si O O O O Si Si Si Si O O O O O O Si O Si Si Si O Si Si O O O Si O O O O O O O Hf O O Hf O O O Hf Hf O Hf O Hf Hf Hf Hf O Hf O O Hf O O O Hf Hf Hf O O O O O O O O O O O O Hf Hf O Hf Hf O O O Hf O O Hf O O O O O Hf O O O O O O Hf O O Hf O O O O Hf O Ce O O O Zr O Zr O O Zr O O O Zr O O Zr O Zr O Ce O O", "tags": "000000101001100110010111001110000001011111110011010100101011101010111111111211222211112211212122112222211112221211221211111121212122122122112222111111111111111111111111", "positions_angstrom": [[5.554, 1.892, 6.071], [6.562, 4.452, 5.563], [10.26, 9.547, 7.508], [0.335, 1.472, 8.627], [4.855, 10.169, 7.435], [3.696, 0.195, 5.095], [8.086, 3.856, 12.657], [0.95, 10.071, 5.182], [8.45, 7.19, 13.859], [6.982, 8.707, 7.536], [5.445, 3.518, 6.365], [5.124, 9.461, 12.447], [4.7, 1.19, 11.246], [2.313, 3.588, 5.999], [0.058, 5.784, 7.774], [4.318, 6.367, 9.328], [1.849, 5.682, 11.883], [0.138, 5.9, 6.159], [1.889, 1.726, 8.231], [4.963, 8.372, 13.621], [4.656, 7.613, 8.34], [2.915, 5.757, 8.678], [1.032, 7.015, 11.446], [7.662, 4.027, 9.992], [2.177, 0.62, 5.555], [10.296, 10.442, 8.837], [5.7, 4.568, 11.872], [2.161, 0.589, 11.795], [4.946, 1.687, 16.434], [8.821, 9.131, 5.478], [3.919, 3.954, 5.907], [5.776, 3.847, 7.955], [0.394, 7.495, 5.81], [2.238, 0.575, 7.163], [6.264, 9.827, 5.295], [5.686, -0.107, 11.24], [7.304, 8.705, 5.923], [3.156, 1.641, 11.026], [1.263, 5.692, 8.945], [8.322, 8.597, 11.501], [8.872, 10.436, 9.61], [5.773, 5.678, 9.438], [0.978, 7.026, 9.832], [1.511, 4.146, 11.406], [7.601, 5.665, 6.005], [6.919, 4.729, 8.759], [8.608, 10.146, 11.19], [10.026, -0.027, 11.986], [7.612, 5.646, 7.627], [4.079, 6.573, 10.951], [9.173, 5.46, 5.558], [1.442, 8.5, 11.993], [2.057, 3.175, 7.546], [10.387, 9.056, 5.966], [0.891, 9.803, 9.853], [5.102, 0.3, 5.951], [4.71, 5.792, 12.251], [5.566, 8.991, 8.301], [1.01, 4.357, 9.853], [1.023, 9.987, 11.454], [7.29, 4.599, 11.503], [7.103, 7.134, 5.468], [5.596, 6.936, 13.08], [1.957, 2.213, 5.132], [8.591, 7.203, 12.256], [1.336, 4.87, 5.649], [5.711, 9.565, 9.832], [7.664, 6.169, 11.455], [2.839, 3.174, 11.462], [10.094, 6.676, 12.052], [2.901, 1.555, 9.444], [7.214, 0.394, 11.573], [4.736, 2.147, 18.428], [7.815, 0.264, 15.807], [8.224, 6.125, 19.996], [1.161, 6.366, 22.211], [9.809, 0.738, 18.074], [9.569, 2.053, 14.581], [8.161, 5.0, 23.687], [9.911, 3.701, 23.316], [4.663, 1.117, 22.214], [4.663, 4.997, 23.683], [9.911, 4.748, 19.58], [8.062, 8.854, 19.752], [1.106, 2.154, 18.444], [8.196, 7.408, 18.337], [6.409, 8.949, 23.313], [6.414, 3.704, 23.314], [8.173, 3.6, 19.976], [6.285, -0.647, 19.656], [6.41, 7.477, 21.921], [8.211, 7.466, 16.33], [1.16, 1.115, 22.215], [1.037, 6.132, 20.056], [1.16, 7.806, 23.736], [8.159, -0.252, 23.69], [2.354, 8.789, 15.52], [9.916, -0.573, 19.611], [9.909, 8.951, 23.314], [2.912, 2.226, 21.93], [9.911, 2.227, 21.928], [8.158, 7.806, 23.733], [4.664, 2.557, 23.74], [5.975, 8.622, 14.871], [1.13, 0.824, 20.033], [4.76, 6.102, 19.987], [4.502, 6.343, 16.146], [4.658, -0.252, 23.686], [9.911, 7.476, 21.924], [2.911, 7.478, 21.924], [4.639, 0.812, 20.051], [8.161, 6.365, 22.209], [2.948, 4.62, 19.667], [1.238, 8.808, 19.812], [4.66, 6.365, 22.209], [2.912, 3.701, 23.316], [1.144, 3.632, 19.886], [1.162, 4.996, 23.684], [6.497, 6.111, 18.011], [6.447, 4.738, 19.598], [1.546, 6.882, 16.232], [4.731, 3.595, 19.909], [1.184, 7.302, 18.374], [4.549, 8.748, 19.671], [8.162, 2.558, 23.74], [1.71, 0.098, 14.872], [9.908, 4.948, 21.728], [2.95, 3.22, 18.148], [8.161, 1.114, 22.216], [8.202, 0.857, 20.116], [1.16, 2.555, 23.743], [2.904, -0.301, 21.729], [2.912, 0.785, 18.02], [2.911, 4.95, 21.73], [9.907, -0.301, 21.73], [2.894, -0.566, 19.531], [4.661, 7.805, 23.737], [6.408, -0.301, 21.73], [10.011, 6.71, 15.529], [0.617, 5.223, 14.608], [1.158, -0.254, 23.688], [6.413, 4.949, 21.726], [6.414, 2.228, 21.926], [2.91, 8.952, 23.314], [3.761, 5.271, 13.432], [6.746, 6.333, 15.297], [0.398, 3.499, 12.33], [8.515, 5.07, 15.278], [3.969, -0.472, 15.742], [4.614, 7.168, 18.152], [9.946, 6.064, 17.866], [2.928, 1.464, 15.863], [6.449, 0.724, 18.211], [9.849, 3.282, 18.142], [2.773, 5.31, 15.122], [6.228, 8.698, 17.777], [6.485, 3.29, 18.119], [1.049, 1.88, 16.483], [9.665, 3.833, 13.87], [9.968, 8.536, 18.1], [2.877, 6.029, 18.278], [5.992, -0.222, 16.299], [3.416, 8.047, 14.02], [8.172, 2.145, 18.552], [2.782, 8.585, 17.714], [9.987, 0.31, 15.597], [2.982, 3.432, 15.3], [0.162, 8.632, 15.191]]}, "run_times": ["melt and quench of 2 cells with the learned potential PET-MAD, 64 runs (168 atoms): 2,177 to 7,781 s each on 4 vCPUs (AMD EPYC, Intel Xeon).", "r²SCAN relaxation, 128 runs (168 atoms): 385 to 3,536 s each on 16 vCPUs (AMD EPYC, Intel Xeon).", "HSE06 single point, 4 runs (168 atoms): 550 to 2,776 s each on 16 vCPUs (AMD EPYC, Intel Xeon)."]}